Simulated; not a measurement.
{"formula": "Sr2Ca2Sb2O", "space_group": "I4/mmm", "property": "refractive index and optical absorption", "method": {"name": "r²SCAN+rVV10 by independent particles, moved to HSE06's gap, without excitons, local fields, phonons or spin–orbit coupling", "program": "dft", "known_error": "In our tests on 54 crystals with direct gaps over 1.2 eV, it missed the refractive index measured below the gap by 3% on average, while Abbe numbers were about a quarter too high, and absorption near the edge was often only half the measured."}, "notes": ["If p, d or f levels of Sb form a band edge, spin–orbit coupling mixes them, which can shrink the spread between polarisations.", "The onsets share the error of HSE06's gap. In our tests on 150 semiconductors to which it gave 1 to 4 eV, HSE06 missed the measured gap by 0.3 eV on average, and was up to about 1 eV too narrow in ionic ones.", "Coordinates of k are in the reciprocal axes of the conventional cell.", "The remaining notes are on the crystal's structure and ground state.", "Without spin–orbit coupling, a narrow gap in r²SCAN+rVV10 of a compound of Sb, Te, Hg or Tl can be too wide as well as too narrow.", "With spin–orbit coupling a gap in r²SCAN+rVV10 is usually too narrow, so it needn't be nearer the real one than the gap without."], "caution": "Some of these results are doubtful; see the notes after them.", "structure": {"cell": {"a": 4.767, "c": 16.871}, "sites": [["Sr", "4e", 0, 0, 0.1654], ["Ca", "4c", 0, 0.5, 0], ["Sb", "4e", 0, 0, 0.3664], ["O", "2a", 0, 0, 0]], "relaxed_in": "r²SCAN+rVV10", "starting_structure": "a calculated one, made by putting other elements into a structure from the Materials Project or the Crystallography Open Database and relaxing it with the learned potential PET-OMat"}, "values": {"refractive_index_at_long_wavelengths": 2.72, "electronic_permittivity": 7.42, "refractive_index_at_589_nm": 3.13, "refractive_index_at_589_nm_by_polarisation": {"across c": 3.16, "along c": 3.07}, "birefringence_at_long_wavelengths": 0.093, "birefringence_at_589_nm": 0.091, "abbe_number": null, "onset_of_direct_absorption_at_1_per_μm_eV": 1.54, "onset_above_band_gap_eV": 0.12, "onset_of_direct_absorption_at_10_per_μm_eV": 2.5, "direct_absorption_at_589_nm_per_μm": 4.9, "efficiency_of_an_ideal_solar_cell_0.5_μm_thick_by_direct_absorption_percent": 28.2}, "ground_state": {"method": "r²SCAN+rVV10", "program": "dft", "energy_above_hull_meV_per_atom": 0, "magnetic_order": "none"}, "notes_on_the_results": {"notes": ["Every transition is moved up by 0.28 eV, which makes the least direct gap 1.53 eV, as in HSE06. The band gap in HSE06 is 1.43 eV, and without phonons nothing is absorbed between the two.", "The transition across r²SCAN+rVV10's least direct gap, at the zone-boundary point k = (0, 0, 1), is allowed: its Kane energy 2|p|²/m is 4.48 eV, as a mean over polarisations (6.7 across c and 0.00 along c). That is summed over the 2 transitions within about 0.03 eV of the lowest.", "Some polarisation reaches 1 per μm at 1.53 eV, and at 2.37 eV all of them do, a spread of 0.83 eV. By axis, it is first reached at 1.53 eV across c and 2.37 eV along c.", "Up to 9 eV, the mean ε₂, smoothed, has peaks of 13 at 3.5 eV and 9.1 at 5.0 eV.", "Light of 589 nm lies above the direct gap, so the index there is the real part of a complex one, which we haven't tested and which can change fast with the wavelength. The mean index rises by 0.3354 from 656 to 486 nm, for an Abbe number of 6.3, which doesn't count, since the crystal absorbs at or near those wavelengths.", "Sunlight (AM1.5G) offers 31.8 mA/cm² above the band gap of 1.43 eV, of which a film 500 nm thick on a mirror, with no reflection at its front, absorbs 27.2 by direct transitions. With only the radiative loss of a perfect absorber with that gap, a film's efficiency would be 28.2%.", "Spin–orbit coupling, which is left out, narrows the least direct gap by 0.21 eV, and may move the onsets by as much. The absorption at 589 nm could then be much stronger."]}, "run_times": {"this_property": ["HSE06 single point (7 atoms, 72 k-points): 8 s on 16 vCPUs (AMD EPYC).", "r²SCAN+rVV10 single point with independent-particle optics, 2 runs (7 atoms, 100 k-points): 15 s (1 k-point for the optics, 32 empty bands) and 1.8 min (55 empty bands) on 4 vCPUs (AMD EPYC).", "Together these used 10 vCPU-minutes."]}}